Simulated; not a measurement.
{"series": "CH2C(C)CH* → CH2CC* + CH* on RuAl(100)", "what_changes": "the layer that covers the face", "about": "These values are gathered from the members' own records, and the series may have further members that aren't given here. A pair of members is compared in the methods that have both. The methods disagree on it if two put it in opposite orders, each by more than any stated margin, and it's otherwise too close to tell if one is within that margin. Signs are counted likewise. A percentage is null where the mean size is within the margin. Agreement between methods doesn't show that they're right.", "quantities": [{"quantity": "the top above the reactants, in eV", "methods_and_checks": ["Plane-wave PAW DFT. rev-vdW-DF2 made the structures and vibrations, from starts that learned potentials proposed, and r²SCAN+rVV10, optB88-vdW and RPBE are single points on those structures. optB88-vdW is close kin to rev-vdW-DF2, so their agreement shows little. RPBE has no dispersion, so it binds large fragments too weakly, to the slab and to each other. A star marks what is adsorbed. Energies are electronic, with no zero-point energy unless they say so. PET-MAD ran with D3 dispersion. A covered cell keeps its whole layer, and no barrier to getting through that is counted. Against 15 barriers of small molecules on Ru, Rh, Ir and NiAl, derived from measurements (three are those of functionals that match molecular beams, one of them RPBE), the mean absolute error was 0.41 eV (46% of the mean size) in rev-vdW-DF2, 0.50 (55%) in r²SCAN+rVV10, 0.35 (39%) in optB88-vdW and 0.16 (18%) in RPBE. On average rev-vdW-DF2 put the 7 from the gas 0.56 eV (77%) too low, the 5 splittings on the surface 0.29 eV (31%) too low and the 3 recombinations 0.28 eV (22%) too high. In rev-vdW-DF2, 29 differences between them of over 0.2 eV (0.87 on average) were 58% off, and 86% had the right sign. So rev-vdW-DF2 missed our pass mark (0.2 eV and 25%, with differences under 50% off and 85% right in sign). RPBE met it. Trends between faces are barely tested. No measured case had a halogen, a precursor or a large ligand, or was on Mo or a silicide. That check is of clean faces. Among spectators only two values were checked, water's binding among O on Ru and CO's barrier to burning among O on Rh (with 0.44 of a layer, against the measured 0.5), and the mean absolute error was 0.18 eV (20% of the mean size) in rev-vdW-DF2, 0.33 (37%) in r²SCAN+rVV10, 0.18 (21%) in optB88-vdW and 0.27 (30%) in RPBE. These are too few for a pass."], "members": [{"member": "none", "rev-vdW-DF2": 1.28, "r²SCAN+rVV10": 1.2, "optB88-vdW": 1.32, "RPBE": 1.27}, {"member": "tmm*, 2 in the cell, or 1.9 a nm² (tmm is trimethylenemethane, C4H6)", "note": "Its own record lists doubts.", "rev-vdW-DF2": 1.39, "r²SCAN+rVV10": 1.24, "optB88-vdW": 1.48, "RPBE": 1.64}], "agreement": {"margin": 0.05, "all methods but RPBE": {"on_each_member's_sign": {"agree": 2, "disagree": 0}, "on_each_pair's_order": {"agree": 0, "disagree": 0, "too_close_to_tell": 1}}, "all methods": {"on_each_member's_sign": {"agree": 2, "disagree": 0}, "on_each_pair's_order": {"agree": 0, "disagree": 0, "too_close_to_tell": 1}}, "r²SCAN+rVV10 against rev-vdW-DF2": {"on_each_member's_sign": {"agree": 2, "disagree": 0}, "on_each_pair's_order": {"agree": 0, "disagree": 0, "too_close_to_tell": 1}, "mean_difference": -0.115, "mean_absolute_difference_as_percent_of_the_mean_size": 8.6, "mean_absolute_difference_in_changes_between_members_as_percent_of_their_mean_size": 63.6}, "optB88-vdW against rev-vdW-DF2": {"on_each_member's_sign": {"agree": 2, "disagree": 0}, "on_each_pair's_order": {"agree": 1, "disagree": 0}, "mean_difference": 0.065, "mean_absolute_difference_as_percent_of_the_mean_size": 4.9, "mean_absolute_difference_in_changes_between_members_as_percent_of_their_mean_size": 45.5}, "RPBE against rev-vdW-DF2": {"on_each_member's_sign": {"agree": 2, "disagree": 0}, "on_each_pair's_order": {"agree": 1, "disagree": 0}, "mean_difference": 0.12, "mean_absolute_difference_as_percent_of_the_mean_size": 9.7, "mean_absolute_difference_in_changes_between_members_as_percent_of_their_mean_size": 236.4}}}]}